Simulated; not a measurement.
{"formula": "AlCrMoO6", "space_group": "P4_2nm", "property": "infrared spectrum", "method": {"name": "r²SCAN+U (U = 1 eV on Cr and 2.7 eV on Mo), from the harmonic vibrations at Γ and the Born charges, with those charges from Berry phases, and with the electronic permittivity in HSE06", "program": "dft", "known_error": "In our tests of r²SCAN on 200 measured infrared and Raman lines of 41 crystals, half of the frequencies were within 1.6% and nine in ten within 7%, soft ones worst, but no intensity was compared with a measurement; none of those tests was on a magnet."}, "notes": ["In our tests HSE06's electronic permittivity was 5% below the measured one in MnO, and 7 to 25% below PBEsol+U's in four oxides.", "By symmetry, the optical modes are 3B1 + 9B2, seen in Raman spectra alone; 8A1 + 14E, seen in both Raman and infrared spectra; and 3A2, seen in neither.", "Only a few kinds of bond are examined in naming a mode's motion, so it may also stretch others.", "The lines are at their harmonic, transverse frequencies. Stability away from Γ wasn't calculated. Intensities are areas, averaged over directions and for a mole of the formula as it's written. A relative one has the largest as 100, and is null where symmetry forbids the line. Brackets give the direction of the field that is absorbed. Only the main shares of the kinetic energy are given.", "The remaining notes are on the crystal's structure and ground state.", "In our tests on oxides, the gap in r²SCAN with a U missed measured ones by 0.5 eV on average, and was about as often too wide as too narrow.", "r²SCAN+U can choose the wrong magnetic order, or give one to a crystal that really has none."], "caution": "Some of these results are doubtful; see the notes after them.", "values": {"infrared_active_lines": 22, "strongest_line_cm-1": 571, "its_intensity_km_per_mol": 2523, "total_intensity_km_per_mol": 13289, "highest_polar_longitudinal_frequency_cm-1": 835, "lines": [{"frequency_cm-1": 105, "symmetry": "E (⊥ c)", "relative_intensity": 1, "raman_active": true, "kinetic_energy": "Mo 70%"}, {"frequency_cm-1": 159, "symmetry": "B1", "relative_intensity": null, "raman_active": true, "kinetic_energy": "O 100%"}, {"frequency_cm-1": 223, "symmetry": "E (⊥ c)", "relative_intensity": 0, "raman_active": true, "kinetic_energy": "Cr 52%, Al 24%, O 23%"}, {"frequency_cm-1": 225, "symmetry": "B2", "relative_intensity": null, "raman_active": true, "kinetic_energy": "Mo 57%, Cr 20%"}, {"frequency_cm-1": 261, "symmetry": "A2", "relative_intensity": null, "raman_active": false, "kinetic_energy": "O 100%"}, {"frequency_cm-1": 269, "symmetry": "A2", "relative_intensity": null, "raman_active": false, "kinetic_energy": "O 100%"}, {"frequency_cm-1": 287, "symmetry": "E (⊥ c)", "relative_intensity": 35, "raman_active": true, "kinetic_energy": "Mo 51%, O 28%, Cr 21%"}, {"frequency_cm-1": 288, "symmetry": "B2", "relative_intensity": null, "raman_active": true, "kinetic_energy": "Cr 44%, O 27%, Mo 24%"}, {"frequency_cm-1": 309, "symmetry": "E (⊥ c)", "relative_intensity": 48, "raman_active": true, "kinetic_energy": "O 72%, Cr 21%"}, {"frequency_cm-1": 316, "symmetry": "E (⊥ c)", "relative_intensity": 4, "raman_active": true, "kinetic_energy": "O 50%, Al 28%, Cr 20%"}, {"frequency_cm-1": 347, "symmetry": "A1 (∥ c)", "relative_intensity": 56, "raman_active": true, "kinetic_energy": "Mo 56%, O 30%"}, {"frequency_cm-1": 351, "symmetry": "E (⊥ c)", "relative_intensity": 2, "raman_active": true, "kinetic_energy": "O 82%"}, {"frequency_cm-1": 370, "symmetry": "E (⊥ c)", "relative_intensity": 86, "raman_active": true, "kinetic_energy": "Al 43%, O 40%"}, {"frequency_cm-1": 386, "symmetry": "B1", "relative_intensity": null, "raman_active": true, "kinetic_energy": "O 100%"}, {"frequency_cm-1": 387, "symmetry": "E (⊥ c)", "relative_intensity": 0, "raman_active": true, "kinetic_energy": "O 47%, Al 24%, Mo 15%"}, {"frequency_cm-1": 393, "symmetry": "A1 (∥ c)", "relative_intensity": 84, "raman_active": true, "kinetic_energy": "Cr 60%, O 40%"}, {"frequency_cm-1": 412, "symmetry": "B2", "relative_intensity": null, "raman_active": true, "kinetic_energy": "Al 47%, O 38%"}, {"frequency_cm-1": 437, "symmetry": "B1", "relative_intensity": null, "raman_active": true, "kinetic_energy": "O 100%"}, {"frequency_cm-1": 449, "symmetry": "E (⊥ c)", "relative_intensity": 2, "raman_active": true, "kinetic_energy": "O 87%", "motion": "stretches Al–O"}, {"frequency_cm-1": 464, "symmetry": "A1 (∥ c)", "relative_intensity": 29, "raman_active": true, "kinetic_energy": "Al 80%", "motion": "stretches Al–O"}, {"frequency_cm-1": 467, "symmetry": "A2", "relative_intensity": null, "raman_active": false, "kinetic_energy": "O 100%"}, {"frequency_cm-1": 467, "symmetry": "B2", "relative_intensity": null, "raman_active": true, "kinetic_energy": "O 92%"}, {"frequency_cm-1": 470, "symmetry": "E (⊥ c)", "relative_intensity": 16, "raman_active": true, "kinetic_energy": "O 73%, Al 22%"}, {"frequency_cm-1": 524, "symmetry": "E (⊥ c)", "relative_intensity": 9, "raman_active": true, "kinetic_energy": "O 81%, Al 17%"}, {"frequency_cm-1": 541, "symmetry": "A1 (∥ c)", "relative_intensity": 1, "raman_active": true, "kinetic_energy": "O 95%"}, {"frequency_cm-1": 550, "symmetry": "E (⊥ c)", "relative_intensity": 2, "raman_active": true, "kinetic_energy": "O 94%", "motion": "stretches Mo–O"}, {"frequency_cm-1": 562, "symmetry": "B2", "relative_intensity": null, "raman_active": true, "kinetic_energy": "O 84%", "motion": "stretches Al–O"}, {"frequency_cm-1": 567, "symmetry": "A1 (∥ c)", "relative_intensity": 4, "raman_active": true, "kinetic_energy": "O 90%", "motion": "stretches Al–O"}, {"frequency_cm-1": 571, "symmetry": "E (⊥ c)", "relative_intensity": 100, "raman_active": true, "kinetic_energy": "O 89%", "motion": "stretches Mo–O"}, {"frequency_cm-1": 662, "symmetry": "B2", "relative_intensity": null, "raman_active": true, "kinetic_energy": "O 89%", "motion": "stretches Al–O"}, {"frequency_cm-1": 664, "symmetry": "A1 (∥ c)", "relative_intensity": 4, "raman_active": true, "kinetic_energy": "O 100%", "motion": "stretches Mo–O"}, {"frequency_cm-1": 670, "symmetry": "E (⊥ c)", "relative_intensity": 33, "raman_active": true, "kinetic_energy": "O 93%", "motion": "stretches Mo–O"}, {"frequency_cm-1": 685, "symmetry": "B2", "relative_intensity": null, "raman_active": true, "kinetic_energy": "O 80%"}, {"frequency_cm-1": 703, "symmetry": "A1 (∥ c)", "relative_intensity": 10, "raman_active": true, "kinetic_energy": "O 96%", "motion": "stretches Mo–O and Al–O"}, {"frequency_cm-1": 782, "symmetry": "B2", "relative_intensity": null, "raman_active": true, "kinetic_energy": "O 82%", "motion": "stretches Mo–O"}, {"frequency_cm-1": 819, "symmetry": "A1 (∥ c)", "relative_intensity": 0, "raman_active": true, "kinetic_energy": "O 100%", "motion": "stretches Mo–O"}, {"frequency_cm-1": 843, "symmetry": "B2", "relative_intensity": null, "raman_active": true, "kinetic_energy": "O 95%", "motion": "stretches Mo–O"}]}, "structure": {"cell": {"a": 4.533, "c": 8.722}, "sites": [["Al", "2a", 0, 0, 0], ["Cr", "2a", 0, 0, 0.3298], ["Mo", "2a", 0, 0, 0.663], ["O", "4c", 0.191, 0.191, 0.8325], ["O", "4c", 0.1969, 0.1969, 0.1598], ["O", "4c", 0.2025, 0.2025, 0.5061]], "relaxed_in": "r²SCAN+U (U = 1 eV on Cr and 2.7 eV on Mo)", "starting_structure": "a calculated one from the Alexandria database"}, "ground_state": {"method": "r²SCAN+U", "program": "dft", "energy_above_hull_meV_per_atom": 33, "magnetic_order": "antiferromagnetic"}, "notes_on_the_results": {"notes": ["The second strongest line, at 370 cm⁻¹, is 86% as strong as the strongest, so a small error could make them change places.", "The Born charges, as means over directions and each element's atoms, are 3.70 for Al, 3.50 for Cr, 8.02 for Mo and −2.54 for O. A line's dipole needn't follow from the mean Born charges, since their principal values run from 2.75 to 3.94 for Cr and from −4.69 to −1.17 for O."]}, "run_times": {"this_property": ["r²SCAN+U finite-difference Γ-point phonons with their ground state (18 atoms, 128 k-points, spin-polarised): 12 min on 16 vCPUs (Intel Xeon).", "r²SCAN+U single point with Berry-phase polarisation, 22 runs (18 atoms, 320 k-points, spin-polarised): 16 to 73 s each on 16 vCPUs, summing to 12 min.", "HSE06 single point (18 atoms, 75 k-points, spin-polarised): 55 s on 16 vCPUs (AMD EPYC).", "HSE06 DFPT permittivity and Born charges with their ground state (18 atoms, 75 k-points, further k-points of its own for the field's response, spin-polarised): 8.8 min on 32 vCPUs (Intel Xeon).", "Together these used 11 vCPU-hours."]}}